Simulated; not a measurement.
{"formula": "C13H18N2O6", "space_group": "P-1", "property": "orbital make-up of the electronic states", "method": {"name": "r²SCAN+rVV10, with Löwdin's projections of the states", "program": "our DFT code", "known_error": "In our tests on 61 crystals, our DFT code and VASP agreed within 0.05 eV on a centre and 1 point on a share nine times in ten, but another choice of orbitals often changes a share by 10 to 60% of itself, and typically moves a centre by 0.1 eV, or by 0.3 for an early metal's d and 0.7 for a metal's p."}, "notes": ["Our DFT code projects the states on free atoms' orbitals, made orthogonal by Löwdin's method, and our own script averages over energy, so counts and shares are approximate.", "A shell's centre is the mean energy of the middle 80% of its filled states, over all its element's atoms, and its marks are the means around their 10% and 90% points. Its count includes its share of the bonds, so a formally empty shell has one too.", "What a shell has below the lowest energy that is counted, as in the 2s bands of N, O and F, is left out, so its count can be short.", "Energies are from the valence-band top, and states are counted down to −12 eV. A shell may have gaps between its marks, so its centre is a mean and needn't be a level. Weight in a distant band can pull a mark far out, and the centre too.", "The shares of the highest filled and the lowest empty state are means over any states that are degenerate with them. Those within 0.3 eV can differ, since a flatter band nearby can outweigh that state.", "The rest of the states lies in shells that aren't named, such as most elements' outer s, or in no orbital, as between the atoms.", "The remaining notes are on the crystal's structure and ground state.", "In a crystal of molecules, the gap in r²SCAN+rVV10 was typically 35 to 45% narrower than by G₀W₀ in our tests."], "structure": {"cell": {"a": 6.295, "b": 6.484, "c": 16.368, "alpha": 96.99, "beta": 98.12, "gamma": 91.09}, "sites": [["C", "2i", 0.0275, 0.4955, 0.1614], ["C", "2i", 0.0381, 0.1929, 0.9029], ["C", "2i", 0.135, 0.6521, 0.1185], ["C", "2i", 0.1644, 0.3242, 0.6321], ["C", "2i", 0.197, 0.5032, 0.5969], ["C", "2i", 0.25, 0.3055, 0.8953], ["C", "2i", 0.3413, 0.2203, 0.6678], ["C", "2i", 0.3368, 0.6166, 0.8265], ["C", "2i", 0.4053, 0.5822, 0.596], ["C", "2i", 0.4087, 0.7736, 0.9033], ["C", "2i", 0.4197, 0.5234, 0.369], ["C", "2i", 0.4438, 0.7679, 0.5572], ["C", "2i", 0.4502, 0.702, 0.3335], ["H", "2i", 0.0034, 0.262, 0.632], ["H", "2i", 0.0144, 0.0524, 0.8583], ["H", "2i", 0.0378, 0.1479, 0.9647], ["H", "2i", 0.0611, 0.5841, 0.5695], ["H", "2i", 0.0866, 0.182, 0.2644], ["H", "2i", 0.1646, 0.0023, 0.6978], ["H", "2i", 0.1756, 0.1151, 0.3514], ["H", "2i", 0.1879, 0.5696, 0.0629], ["H", "2i", 0.2781, 0.7228, 0.1582], ["H", "2i", 0.2632, 0.702, 0.7768], ["H", "2i", 0.2584, 0.465, 0.3708], ["H", "2i", 0.3342, 0.3774, 0.9556], ["H", "2i", 0.3168, 0.9702, 0.4925], ["H", "2i", 0.3026, 0.1827, 0.1359], ["H", "2i", 0.3601, 0.2038, 0.8653], ["H", "2i", 0.3159, 0.7865, 0.3069], ["H", "2i", 0.3506, 0.0157, 0.0463], ["H", "2i", 0.4738, 0.5388, 0.8042], ["O", "2i", 0.0765, 0.0725, 0.3003], ["O", "2i", 0.1176, 0.3527, 0.195], ["O", "2i", 0.2724, 0.8479, 0.5196], ["O", "2i", 0.2906, 0.8083, 0.9574], ["O", "2i", 0.3198, 0.0481, 0.7035], ["O", "2i", 0.3725, 0.1556, 0.4417], ["N", "2i", 0.1827, 0.4677, 0.8436], ["N", "2i", 0.4014, 0.1299, 0.0945]], "relaxed_in": "r²SCAN+rVV10", "starting_structure": "a measured one from the Crystallography Open Database"}, "values": {"filled_shells": {"C 2p": {"electrons_per_atom": 2.6, "centre_eV": -5.28, "lower_mark_eV": -9.4, "upper_mark_eV": -1.7}, "H 1s": {"electrons_per_atom": 0.6, "centre_eV": -6.17, "lower_mark_eV": -9.9, "upper_mark_eV": -2.9}, "O 2p": {"electrons_per_atom": 4.7, "centre_eV": -4.2, "lower_mark_eV": -8.5, "upper_mark_eV": -1.3}, "N 2p": {"electrons_per_atom": 3.7, "centre_eV": -5.4, "lower_mark_eV": -9.9, "upper_mark_eV": -1.1}}, "shares_within_0.3_eV_of_the_valence_band_top_percent": {"C 2p": 68, "O 2p": 31, "the rest": 1}, "shares_within_0.3_eV_of_the_conduction_band_bottom_percent": {"C 2p": 73, "O 2p": 22, "H 1s": 1, "the rest": 4}, "shares_of_the_highest_filled_state_percent": {"C 2p": 68, "O 2p": 30, "the rest": 1}, "shares_of_the_lowest_empty_state_percent": {"C 2p": 73, "O 2p": 23, "the rest": 4}}, "ground_state": {"method": "r²SCAN+rVV10", "program": "our DFT code", "energy_above_hull_meV_per_atom": 129, "magnetic_order": "none"}, "notes_on_the_results": {"notes": ["The remaining notes are on the crystal's structure and ground state.", "Its volume ends 6% smaller than in the measured structure from which it began. The calculation leaves out thermal and zero-point expansion."]}, "run_times": {"this_property": ["Our DFT code, r²SCAN+rVV10 single point with density of states (78 atoms, 48 k-points, 324-point k-mesh for the density of states): 8.7 min on 16 vCPUs (Intel Xeon)."]}}